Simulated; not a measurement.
{"formula": "TmPt2Si2", "space_group": "I4/mmm", "property": "surface energy and work function", "of": {"face": "(1 0 1)", "termination": "half a plane of Tm, with Pt at 0.95 Å beneath it as cut"}, "method": {"name": "r²SCAN on a slab", "program": "our DFT code", "known_error": "In our r²SCAN tests, work functions were 0.2 eV too low on average and up to 0.7 (37 faces of 16 crystals), and five elements' mean surface energies within 21% of measurement; compounds' are untested."}, "notes": ["The surface stress is rough: in our test on one face of a metal, it went from 0.8 to 1.9 N/m with the mesh and the thickness.", "The cut leaves half of one plane on each side, and a face that ends in a whole plane can have very different values.", "The cut breaks 18.2 Tm–Pt (3.20 Å), 18.2 Tm–Si (3.15 Å), 9.1 Pt–Pt (2.93 Å) and 9.1 Pt–Si (2.44 Å) bonds per nm², for the two new faces together.", "The slab is bare and stoichiometric. A learned potential (PET-OMat) chose its cut and starting positions, from which r²SCAN relaxed it, with its middle held. A reconstruction may have been missed, and no other thickness was tried.", "The values leave out spin–orbit coupling.", "The remaining notes are on the crystal's structure and ground state.", "A real form can lie above another if it is made at high pressure or temperature. DFT can also misrank two forms, as r²SCAN puts rutile above anatase, and hcp Co above bcc.", "Tm is calculated as trivalent, with its 4f electrons held in the core, so their moment and levels are left out. Its PAW file is pslibrary's, regenerated with an added f projector that was set by agreement with VASP.", "The ground state's values with spin–orbit coupling are our DFT code's without it, plus the changes that VASP finds in r²SCAN, since our DFT code can't add it with our PAW files that hold 4f electrons in the core."], "caution": "The crystal's structure or ground state is in some doubt; see the notes after the results.", "values": {"surface_energy_J_per_m2": 1.41, "work_function_eV": 3.65, "tensile_surface_stress_averaged_over_directions_N_per_m": 1.3, "outer_atoms_move_out_from_slab_middle_A": {"Tm": -0.34}}, "structure": {"cell": {"a": 4.147, "c": 9.767}, "sites": [["Tm", "2a", 0, 0, 0], ["Pt", "4d", 0, 0.5, 0.25], ["Si", "4e", 0, 0, 0.3825]], "relaxed_in": "r²SCAN", "starting_structure": "a measured one from the Crystallography Open Database", "slab": {"atoms": 40, "thickness_A": 15.3, "surface_cell": {"a": 4.15, "b": 10.61, "gamma": 90.0}}}, "ground_state": {"method": "r²SCAN", "program": "our DFT code", "energy_above_hull_meV_per_atom": 65, "magnetic_order_without_4f_moments": "none"}, "notes_on_the_results": {"notes": ["Another cut of this face gives 1.42 J/m², as the mean of its two sides.", "The remaining notes are on the crystal's structure and ground state.", "The crystal lies 65 meV per atom above another structure of this formula, one built by analogy with a form of ErPt₂Si₂, in space group P4/nmm."]}, "run_times": {"this_property": ["The learned potential PET-OMat, first guess at the structure, which DFT may not use (5 atoms): 8 s on 4 vCPUs (Intel Xeon).", "The learned potential PET-OMat, screening and relaxations of candidate slabs, 3 runs (at most 112 atoms): from 38 s (1 face) to 2.7 min (12 faces) on 16 vCPUs (AMD EPYC), summing to 4.0 min.", "Our DFT code, r²SCAN relaxation in a fixed cell, 5 runs (cell with vacuum): from 19 s (15 atoms, 81 k-points, 4 steps) to 2.2 min (40 atoms, 36 k-points, 7 steps) on 16 vCPUs (Intel Xeon), summing to 6.2 min.", "Our DFT code, r²SCAN single point, 6 runs: from 22 s (10 atoms, 1,428 k-points) to 1.9 min (30 atoms, 98 k-points, cell with vacuum) on 16 vCPUs (Intel Xeon), summing to 7.0 min.", "Our DFT code, r²SCAN single point, 4 runs: from 16 s (5 atoms, 14×14×14 k-mesh) to 73 s (5 atoms, 2,548 k-points) on 4 vCPUs (Intel Xeon), summing to 3.2 min.", "Together these used 4.8 vCPU-hours.", "These runs were for 5 cuts of its faces together."]}}